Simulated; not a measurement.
{"formula": "YZn2", "space_group": "Fd-3m", "property": "relaxed structure and formation energy", "method": {"name": "r²SCAN", "program": "dft", "known_error": "On alloys and other crystals with few anions or none in our tests, it missed measured formation enthalpies by 0.05 eV per atom and volumes by 1.5% on average. Its competing phases and elements may have used any of our builds. Put on one zero, their energies agreed within 0.13 meV per atom in nine of ten, but about one magnetic run in fifty ended in another state."}, "notes": ["A learned potential took the relaxation's first steps, and DFT finished it. No distortion of lower symmetry was looked for, except any that an order of spins or orbitals brings, so the crystal may be unstable against one.", "The hull is built from a list of measured and predicted phases of these elements, in the same method. Most of those were relaxed by a learned potential and then loosely by DFT, which in a few left the potential's cell as it was.", "In our tests the cohesive energies of 22 transition metals missed by 0.4 eV per atom on average, and a compound carries its elements' errors in proportion.", "The states at the Fermi level are averaged over about 0.1 eV.", "The formation energy is relative to hcp Y (ferromagnetic in r²SCAN, unlike the real metal; the moments lower that metal by about 40 meV per Y atom) and hcp Zn."], "structure": {"origin_choice": 2, "cell": {"a": 7.671}, "sites": [["Y", "8a", 0.125, 0.125, 0.125], ["Zn", "16d", 0.5, 0.5, 0.5]], "relaxed_in": "r²SCAN", "before_relaxation": {"source": "a calculated one from the Materials Project", "space_group": "Fd-3m", "origin_choice": 2, "cell": {"a": 7.674}, "sites": [["Y", "8a", 0.125, 0.125, 0.125], ["Zn", "16d", 0.5, 0.5, 0.5]]}}, "values": {"formation_energy_eV_per_atom": -0.381, "energy_above_hull_meV_per_atom": 72, "cohesive_energy_eV_per_atom": 2.74, "band_gap_eV": 0.0, "states_at_fermi_level_per_eV_per_atom": 0.52, "unenhanced_sommerfeld_coefficient_mJ_per_K2_per_mol_of_atoms": 1.22, "density_g_per_cm3": 6.47, "volume_Å3_per_atom": 18.81, "magnetic_order": "none", "dimensions_of_bonding": 3, "is_polar": false, "nearest_neighbours_Å": {"Zn–Zn": 2.71, "Y–Zn": 3.18}, "neighbours": {"Y": "12 Zn at 3.18 Å and 4 Y at 3.32 Å", "Zn": "6 Zn at 2.71 Å and 6 Y at 3.18 Å [icosahedron]"}, "lowest_mixture_of_other_formulas": [{"formula": "Y2Zn3", "space_group": "Cmcm", "share_of_atoms": 0.556, "formation_energy_eV_per_atom": -0.4, "structure_is_from": "Alexandria"}, {"formula": "YZn3", "space_group": "Pnma", "share_of_atoms": 0.444, "formation_energy_eV_per_atom": -0.407, "structure_is_from": "the Materials Project"}], "energy_above_that_mixture_meV_per_atom": 22}, "measured": ["Measured on YZn2 (Imma): formation enthalpy -143.8 kJ/mol (powder, 298 K, zinc vapour pressure by dew point)."], "notes_on_the_results": {"notes": ["The crystal lies 72 meV per atom above another structure of this formula, one built by analogy with a form of TbZn₂, in space group Imma. That structure has a formation energy of −0.453 eV per atom and 19.7 Å³ per atom, and is listed with 6 atoms in its primitive cell. On its own mesh of k-points, that structure's gap is zero in r²SCAN.", "No lower state came from starting with parallel or opposed spins."]}, "run_times": {"relaxation_and_ground_state": ["The learned potential PET-MAD, first guess at the structure, which DFT may not use (6 atoms): 8 s on 4 vCPUs (AMD EPYC).", "r²SCAN single point, 10 runs: from 3 s (6 atoms, 7×7×7 k-mesh, light settings) to 36 s (12 atoms, 216 k-points, spin-polarised, light settings) on 4 vCPUs, summing to 85 s.", "r²SCAN single point, 2 runs (12 atoms, 256 k-points, spin-polarised, light settings): 5 to 8 s each on 16 vCPUs.", "r²SCAN relaxation (6 atoms, 7×7×7 k-mesh, 4 steps): 3 s on one H100 GPU.", "r²SCAN single point with band energies (6 atoms, 432 k-points, bands at 72 k-points): 5 s on 4 vCPUs (AMD EPYC 9R45).", "Together these used 10 vCPU-minutes and 3 s of an H100."]}}